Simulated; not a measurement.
{"formula": "Tl4ZnBr6", "space_group": "P4/mnc", "property": "orbital make-up of the electronic states", "method": {"name": "r²SCAN+rVV10, with Löwdin's projections of the states", "program": "our DFT code", "known_error": "In our tests on 61 crystals, our DFT code and VASP agreed within 0.05 eV on a centre and 1 point on a share nine times in ten, but another choice of orbitals often changes a share by 10 to 60% of itself, and typically moves a centre by 0.1 eV, or by 0.3 for an early metal's d and 0.7 for a metal's p."}, "notes": ["Our DFT code projects the states on free atoms' orbitals, made orthogonal by Löwdin's method, and our own script averages over energy, so counts and shares are approximate.", "A shell's centre is the mean energy of the middle 80% of its filled states, over all its element's atoms, and its marks are the means around their 10% and 90% points. Its count includes its share of the bonds, so a formally empty shell has one too.", "In our tests against measurement (in arXiv:1505.05245 and arXiv:2007.11150), r²SCAN put the d states of Zn and Cd 1.6 to 3.2 eV too high.", "Energies are from the valence-band top, and states are counted down to −17 eV. A shell may have gaps between its marks, so its centre is a mean and needn't be a level. Weight in a distant band can pull a mark far out, and the centre too.", "The shares of the highest filled and the lowest empty state are means over any states that are degenerate with them. Those within 0.3 eV can differ, since a flatter band nearby can outweigh that state.", "The rest of the states lies in shells that aren't named, such as most elements' outer s, or in no orbital, as between the atoms. Most metals' empty p shells aren't projected on, so their neighbours' counts and shares take in part of that weight.", "These states are calculated without spin–orbit coupling, which would split Br 4p and Tl 6p.", "The remaining notes are on the crystal's structure and ground state.", "Without spin–orbit coupling, the gap in r²SCAN+rVV10 of a halide of Tl or Pb is typically about 10% too narrow.", "With spin–orbit coupling a gap in r²SCAN+rVV10 is usually too narrow, so it needn't be nearer the real one than the gap without."], "values": {"filled_shells": {"Tl 6s": {"electrons_per_atom": 1.9, "centre_eV": -3.54, "lower_mark_eV": -5.1, "upper_mark_eV": -0.4}, "Tl 6p": {"electrons_per_atom": 0.9, "centre_eV": null, "lower_mark_eV": null, "upper_mark_eV": -1.2}, "Zn 3d": {"electrons_per_atom": 10.0, "centre_eV": -6.11, "lower_mark_eV": -6.2, "upper_mark_eV": -5.8}, "Br 4p": {"electrons_per_atom": 5.4, "centre_eV": -1.82, "lower_mark_eV": -4.0, "upper_mark_eV": -0.7}}, "shares_within_0.3_eV_of_the_valence_band_top_percent": {"Br 4p": 66, "Tl 6s": 30, "Tl 6p": 3, "the rest": 1}, "shares_within_0.3_eV_of_the_conduction_band_bottom_percent": {"Tl 6p": 74, "Tl 6s": 7, "Br 4p": 5, "the rest": 14}, "shares_of_the_highest_filled_state_percent": {"Br 4p": 68, "Tl 6s": 26, "Tl 6p": 6}, "shares_of_the_lowest_empty_state_percent": {"Tl 6p": 75, "Tl 6s": 7, "Br 4p": 4, "the rest": 14}}, "structure": {"cell": {"a": 8.593, "c": 9.03}, "sites": [["Tl", "8g", 0.1436, 0.6436, 0.25], ["Zn", "2a", 0, 0, 0], ["Br", "4e", 0, 0, 0.273], ["Br", "8h", 0.14, 0.2951, 0]], "relaxed_in": "r²SCAN+rVV10", "starting_structure": "a guess, made by putting other elements into another crystal's structure, and relaxing or resizing it with learned potentials"}, "ground_state": {"method": "r²SCAN+rVV10", "program": "our DFT code", "energy_above_hull_meV_per_atom": 25, "magnetic_order": "none"}, "notes_on_the_results": {"notes": ["Part of Tl 6p lies far down, among the s bands, which pull its lower mark down to −14.2 eV, and can pull its centre too, which comes out at −4.45 eV, so neither is given as a value."]}, "run_times": {"this_property": ["Our DFT code, r²SCAN+rVV10 single point with density of states (22 atoms, 3×3×3 k-mesh, 294-point k-mesh for the density of states): 19 s on 16 vCPUs (AMD EPYC)."]}}